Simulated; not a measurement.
{"formula": "ZrRh4Al3", "space_group": "R-3m", "property": "electric field gradients and quadrupole couplings", "method": {"name": "r²SCAN", "program": "dft", "known_error": "In our tests on 74 crystals, 83 quadrupole couplings of various elements lay typically 10% from the measured ones, and within 25% four times in five, though small ones can be far off."}, "notes": ["The gradients are for atoms at rest. Vzz is the tensor's principal value of largest size. A coupling is the size of eQVzz/h, for the isotope's tabulated quadrupole moment Q (Stone, IAEA, INDC(NDS)-0833, 2021). A site's number counts its element's sites in the structure's order."], "caution": "Some of these results are doubtful; see the notes after them.", "values": {"sites": {"Zr": {"Vzz_1e21_V_per_m2": -1.23, "asymmetry": 0.0, "isotope": "91Zr", "quadrupole_coupling_size_MHz": 5.25, "highest_NQR_line_MHz": 1.58}, "Rh1": {"Vzz_1e21_V_per_m2": 3.93, "asymmetry": 0.0}, "Rh2": {"Vzz_1e21_V_per_m2": -0.73, "asymmetry": 0.0}, "Al1": {"Vzz_1e21_V_per_m2": -0.63, "asymmetry": 0.0, "Vzz_axis": "along c (towards a neighbouring Rh)", "isotope": "27Al", "quadrupole_coupling_size_MHz": 2.24, "highest_NQR_line_MHz": 0.672}, "Al2": {"Vzz_1e21_V_per_m2": 0.49, "asymmetry": 0.0, "Vzz_axis": "along c (towards a neighbouring Rh)", "isotope": "27Al", "quadrupole_coupling_size_MHz": 1.74, "highest_NQR_line_MHz": 0.523}}}, "structure": {"cell": {"a": 4.323, "c": 21.383}, "sites": [["Zr", "3a", 0, 0, 0], ["Rh", "6c", 0, 0, 0.1274], ["Rh", "6c", 0, 0, 0.381], ["Al", "3b", 0, 0, 0.5], ["Al", "6c", 0, 0, 0.247]], "relaxed_in": "r²SCAN", "starting_structure": "a calculated one from the Alexandria database"}, "ground_state": {"method": "r²SCAN", "program": "dft", "energy_above_hull_meV_per_atom": 38, "magnetic_order": "none"}, "notes_on_the_results": {"notes": ["By Löwdin's projections, Al1's p orbital along the axis of Vzz holds 0.75 electrons, and the two across it 0.74 each on average; Al2's p orbital along the axis of Vzz holds 0.76 electrons, and the two across it 0.76 each on average. These counts move charge from anions to cations, so they compare only between sites with like neighbours, and to about 0.03 electron. In our tests an imbalance of under 0.2 electron followed the gradient poorly.", "At Zr, Rh1 and Rh2, a coarser mesh of k-points may change the gradient by up to a quarter, or by 0.04 × 10²¹ V/m² where it is small."]}, "run_times": {"this_property": ["r²SCAN single point with electric field gradients (8 atoms, 4,000 k-points): 12 s on 16 vCPUs (AMD EPYC).", "r²SCAN single point with electric field gradients (8 atoms, 1,728 k-points): 23 s on 4 vCPUs (AMD EPYC).", "r²SCAN single point (8 atoms, 864 k-points): 20 s on 4 vCPUs (AMD EPYC).", "Together these used 6.1 vCPU-minutes."]}}